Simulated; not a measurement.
{"formula": "ZrSi2", "space_group": "Cmcm", "property": "orbital make-up of the electronic states", "method": {"name": "r²SCAN, with Löwdin's projections of the states", "program": "our DFT code", "known_error": "In our tests on 61 crystals, our DFT code and VASP agreed within 0.05 eV on a centre and 1 point on a share nine times in ten, but another choice of orbitals often changes a share by 10 to 60% of itself, and typically moves a centre by 0.1 eV, or by 0.3 for an early metal's d and 0.7 for a metal's p."}, "notes": ["Our DFT code projects the states on free atoms' orbitals, made orthogonal by Löwdin's method, and our own script averages over energy, so counts and shares are approximate.", "A shell's centre is the mean energy of the middle 80% of its filled states, over all its element's atoms, and its marks are the means around their 10% and 90% points. Its count includes its share of the bonds, so a formally empty shell has one too.", "Energies are from the Fermi level, and states are counted down to −17 eV. A shell may have gaps between its marks, so its centre is a mean and needn't be a level. Weight in a distant band can pull a mark far out, and the centre too.", "Densities of states are of both spins, and are converged to about 5%, except beside narrow peaks and in dips. Those at the Fermi level are averaged over about 0.1 eV, so beside a steep edge they take in its tail.", "The rest of the states lies in shells that aren't named, such as most elements' outer s, or in no orbital, as between the atoms. Most metals' empty p shells aren't projected on, so their neighbours' counts and shares take in part of that weight."], "structure": {"cell": {"a": 3.684, "b": 14.891, "c": 3.666}, "sites": [["Zr", "4c", 0, 0.106, 0.25], ["Si", "4c", 0, 0.4484, 0.25], ["Si", "4c", 0, 0.7498, 0.25]], "relaxed_in": "r²SCAN", "starting_structure": "a measured one from the Crystallography Open Database"}, "values": {"filled_shells": {"Zr 4d": {"electrons_per_atom": 3.4, "centre_eV": -3.09, "lower_mark_eV": -7.6, "upper_mark_eV": -1.0}, "Si 3p": {"electrons_per_atom": 2.8, "centre_eV": -4.06, "lower_mark_eV": -8.7, "upper_mark_eV": -1.7}}, "states_at_the_fermi_level_per_eV_per_atom": 0.21, "mean_states_per_eV_per_atom_in_ranges_from_the_fermi_level": {"−1.5 to 0 eV": 0.22, "−0.3 to 0 eV": 0.15, "0 to 0.3 eV": 0.35, "0 to 1.5 eV": 0.42}, "shares_at_the_fermi_level_percent": {"Zr 4d": 60, "Si 3p": 30, "the rest": 10}, "states_at_the_fermi_level_per_eV_per_atom_of_its_element": {"Zr 4d": 0.39, "Si 3p": 0.096}}, "ground_state": {"method": "r²SCAN", "program": "our DFT code", "energy_above_hull_meV_per_atom": 0, "magnetic_order": "none"}, "notes_on_the_results": {"notes": ["Within 1.5 eV of the Fermi level the density of states, per eV and atom and averaged over about 0.1 eV, is highest (0.49) at the upper end of that range. Within 1.5 eV of the Fermi level it is lowest (0.097) at −0.35 eV."]}, "run_times": {"this_property": ["Our DFT code, r²SCAN single point with density of states (6 atoms, 10×10×10 k-mesh, 18×18×18 k-mesh for the density of states): 14 s on 16 vCPUs (AMD EPYC)."]}}